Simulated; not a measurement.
{"formula": "Na3SmTb2S6", "space_group": "C2/m", "property": "band gap", "method": {"name": "HSE06, without phonons or spin–orbit coupling", "program": "our DFT code", "known_error": "In our tests on six semiconductors with 4f electrons in the core, HSE06's gap was narrower than the measured one, mostly an edge of absorption, by 0.35 eV on average and by up to 0.6."}, "notes": ["HSE06's band edges were sought on its k-mesh, at points where the ground state's bands lie at or near their edges, and where its own levels pointed to a narrower gap. So a place that symmetry doesn't fix is usually taken from those bands, and is only rough.", "Real 4f levels can lie within the gap, and absorb light below it.", "Coordinates of k are in the reciprocal axes of the conventional cell.", "The remaining notes are on the crystal's structure and ground state.", "Sm and Tb are calculated as trivalent, with their 4f electrons held in the core, so those moments and levels are left out. Their PAW files are pslibrary's, regenerated with an added f projector that was set by agreement with VASP.", "Sm's empty 4f level may really lie below the conduction band, and narrow the gap."], "structure": {"cell": {"a": 6.954, "b": 12.045, "c": 7.02, "beta": 109.28}, "sites": [["Na", "2a", 0, 0, 0], ["Na", "4g", 0, 0.3335, 0], ["Sm", "2d", 0, 0.5, 0.5], ["Tb", "4h", 0, 0.1667, 0.5], ["S", "4i", 0.2393, 0, 0.7307], ["S", "8j", 0.2455, 0.3312, 0.7302]], "relaxed_in": "r²SCAN", "starting_structure": "a calculated one from the Alexandria database"}, "values": {"band_gap_eV": 3.15, "gap_type": "indirect", "valence_top_at": "Γ", "conduction_bottom_at": "zone-boundary point k = (0, 1, 0)", "least_direct_gap_eV": 3.5, "least_direct_gap_at": "near k = (0, 0.85, 0)"}, "ground_state": {"method": "r²SCAN", "program": "our DFT code", "energy_above_hull_meV_per_atom": 1, "band_gap_eV": 2.61, "magnetic_order_without_4f_moments": "none"}, "run_times": {"this_property": ["Our DFT code, HSE06 single point with band energies (12 atoms, 36 k-points, bands at 4 k-points): 3.3 min on 16 vCPUs (Intel Xeon)."]}}